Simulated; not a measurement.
{"formula": "C10H6N8", "space_group": "P2_1/c", "property": "relaxed structure and formation energy", "method": {"name": "r²SCAN+rVV10", "program": "dft", "known_error": "On molecular and organic crystals with hydrogen in our tests, none with a Hubbard U, it put 14 formation energies 0.1 eV per atom below their measured enthalpies, and made volumes 5% too small, on average. Its competing phases and elements may have used any of our builds. Put on one zero, their energies agreed within 0.13 meV per atom in nine of ten, but about one magnetic run in fifty ended in another state."}, "notes": ["The hull is built from a list of measured and predicted phases of these elements, in the same method. Most of those were relaxed by a learned potential and then loosely by DFT, which in a few left the potential's cell as it was.", "The formation energy leaves out zero-point energy, which matters with so much hydrogen.", "The cohesive energy is relative to free atoms, and not to free molecules.", "An organic compound can lie far above the hull and still keep, since its bonds change only over high barriers.", "The groups are judged by their atoms' distances, and leave out bonds to metals.", "A label such as C1 counts that element's sites, in the structure's order.", "The formation energy is relative to graphite, H₂ molecules and N₂ molecules.", "Our list of phases has no other structure of this formula, so none was compared."], "caution": "Some of these results are doubtful; see the notes after them.", "structure": {"cell": {"a": 3.67, "b": 10.077, "c": 13.058, "beta": 96.42}, "sites": [["C", "4e", 0.0778, 0.1058, 0.4522], ["C", "4e", 0.173, 0.2271, 0.3966], ["C", "4e", 0.2144, 0.0492, 0.8897], ["C", "4e", 0.3499, 0.0579, 0.7948], ["C", "4e", 0.3876, 0.1844, 0.7555], ["H", "4e", 0.1741, 0.5462, 0.4259], ["H", "4e", 0.4316, 0.5291, 0.2542], ["H", "4e", 0.4933, 0.2002, 0.6819], ["N", "4e", 0.107, 0.6193, 0.9655], ["N", "4e", 0.1255, 0.1566, 0.9416], ["N", "4e", 0.1864, 0.5112, 0.9168], ["N", "4e", 0.2991, 0.2073, 0.3058]], "relaxed_in": "r²SCAN+rVV10", "before_relaxation": {"source": "a measured one from the Crystallography Open Database", "space_group": "P2_1/c", "cell": {"a": 3.823, "b": 10.147, "c": 13.195, "beta": 94.92}, "sites": [["C", "4e", 0.0797, 0.1051, 0.4527], ["C", "4e", 0.1756, 0.2263, 0.3971], ["C", "4e", 0.2141, 0.0514, 0.8899], ["C", "4e", 0.3521, 0.0599, 0.7966], ["C", "4e", 0.3929, 0.1849, 0.7581], ["H", "4e", 0.184, 0.5383, 0.4203], ["H", "4e", 0.423, 0.514, 0.2595], ["H", "4e", 0.498, 0.2018, 0.6935], ["N", "4e", 0.1109, 0.6195, 0.9675], ["N", "4e", 0.1241, 0.1583, 0.9418], ["N", "4e", 0.1927, 0.5107, 0.9186], ["N", "4e", 0.3058, 0.2061, 0.3077]]}}, "values": {"formation_energy_eV_per_atom": 0.211, "energy_above_hull_meV_per_atom": 359, "cohesive_energy_eV_per_atom": 5.18, "band_gap_eV": 1.36, "gap_is_direct": true, "least_direct_gap_eV": 1.36, "density_g_per_cm3": 1.65, "volume_Å3_per_atom": 10.0, "magnetic_order": "none", "covalent_groups_of_non_metals_per_formula_unit": {"C10H6N8": 1}, "dimensions_of_bonding": 0, "is_polar": false, "nearest_neighbours_Å": {"C–H": 1.08, "N–N": 1.31, "C–N": 1.33}, "neighbours": {"C1 and C2": "2 N at 1.33 to 1.34 Å (124 to 127° apart) and 1 C at 1.48 Å", "C3 and C5": "1 H at 1.09 Å, 1 N at 1.33 to 1.34 Å and 1 C at 1.39 Å (N–C–C 122°)", "C4": "1 H at 1.08 Å and 2 C at 1.39 Å (C–C–C 117°)", "H1, H2 and H3": "1 C at 1.08 to 1.09 Å", "N1 and N3": "1 N at 1.31 Å and 1 C at 1.34 Å (N–N–C 118°)", "N2 and N4": "2 C at 1.33 to 1.34 Å (116° apart)"}, "lowest_mixture_of_other_formulas": [{"formula": "C3H6N6", "space_group": "P2_1/c", "share_of_atoms": 0.625, "formation_energy_eV_per_atom": -0.23}, {"formula": "C", "share_of_atoms": 0.292}, {"formula": "N2", "space_group": "P4_2/mnm", "share_of_atoms": 0.083, "formation_energy_eV_per_atom": -0.047, "structure_is_from": "the Materials Project"}], "energy_above_that_mixture_meV_per_atom": 359}, "measured": ["Measured at 173 K: a = 3.823 Å, b = 10.147 Å, c = 13.195 Å and β = 94.92° (Inorganic Chemistry, 2001; COD 4319626). The relaxed volume is 5.9% smaller. In the measured cell, the relaxed fractional coordinates put every atom but H within 0.04 Å of its measured place, and every H within 0.18 Å. A measured place of H is often rough, above all where it was found with X-rays, which hardly see H and put it too near the atom that it is bonded to.", "Measured: volume 10.29 Å³/atom (150 K, diffraction)."], "notes_on_the_results": {"notes": ["DFT reaches this structure both by itself and after a learned potential has taken the relaxation's first steps. No distortion of lower symmetry was looked for, except any that an order of spins or orbitals brings, so the crystal may be unstable against one.", "Its volume ends 6% smaller than in the measured structure from which it began. The calculation leaves out thermal and zero-point expansion.", "The strongest bonds, judged by their lengths, form separate C₁₀H₆N₈ groups, and the shortest contact between those is H–N at 2.23 Å. Between atoms other than H it is N–N at 2.99 Å.", "No moments survive from a start with parallel spins.", "The band gap is direct, at Γ.", "In our tests on crystals of molecules, so narrow a gap in r²SCAN+rVV10 was typically 25 to 40% narrower than HSE06's, which may itself be too narrow."]}, "run_times": {"relaxation_and_ground_state": ["The learned potential PET-MAD, first guess at the structure, which DFT may not use (48 atoms): 43 s on 4 vCPUs (AMD EPYC).", "r²SCAN+rVV10 single point, 2 runs (48 atoms, 20 k-points, spin-polarised): 10 to 11 s each on 16 vCPUs (AMD EPYC).", "r²SCAN+rVV10 relaxation, 5 runs (48 atoms): from 8 s (12 k-points, 3 steps) to 20 s (20 k-points, 13 steps) on 16 vCPUs (AMD EPYC), summing to 69 s.", "r²SCAN+rVV10 single point with band energies, 2 runs (48 atoms, 24 k-points): 8 s (bands at 60 k-points) and 8 s (bands at 15 k-points) on 16 vCPUs (AMD EPYC).", "Together these used 31 vCPU-minutes."]}}